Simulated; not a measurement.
{"formula": "VPd5Pt4", "space_group": "C2/m", "property": "plasma frequency and Fermi velocity", "method": {"name": "r²SCAN", "program": "The DFT code and BoltzTraP2 26.3.1", "known_error": "In our tests on 28 metals, its plasma frequencies missed the measured ones by 13% in the median and were mostly too high, most of all in the magnets Fe and FeSn, at 1.7 and 2.6 times the measured."}, "notes": ["BoltzTraP2 interpolated the bands from 16930 irreducible k-points. The sums over the Fermi surface are at 300 K, without spin–orbit coupling. The plasma frequency is Drude's, unscreened. All electrons are taken to have one mean free path λ, which isn't calculated. Correlations that make electrons heavier are left out.", "These are the figures of the magnetic order that is given, and can change much with that order.", "The remaining notes are on the crystal's structure and ground state.", "r²SCAN can give a metal moments that are too large, or that the real one lacks, and can choose the wrong order."], "caution": "Some of these results are doubtful; see the notes after them.", "values": {"plasma_frequency_eV": 3.91, "rms_fermi_velocity_1e5_m_per_s": 3.13, "resistivity_times_mean_free_path_1e-16_ohm_m2": 11.6, "lowest_plasma_frequency_eV": 2.67, "highest_plasma_frequency_eV": 5.12, "resistivity_times_mean_free_path_along_best_axis_1e-16_ohm_m2": 7.65, "resistivity_times_mean_free_path_along_worst_axis_1e-16_ohm_m2": 19.9}, "structure": {"cell": {"a": 14.314, "b": 2.757, "c": 7.816, "beta": 105.32}, "sites": [["V", "2a", 0, 0, 0], ["Pd", "2c", 0, 0, 0.5], ["Pd", "4i", 0.1988, 0, 0.6008], ["Pd", "4i", 0.4042, 0, 0.1931], ["Pt", "4i", 0.1986, 0, 0.097], ["Pt", "4i", 0.4016, 0, 0.711]], "relaxed_in": "r²SCAN", "starting_structure": "a calculated one from the Alexandria database"}, "ground_state": {"method": "r²SCAN", "program": "dft", "energy_above_hull_meV_per_atom": 17, "magnetic_order": "antiferromagnetic"}, "notes_on_the_results": {"notes": ["The plasma frequency is 5.12 eV along b, 3.56 at 17° from [10−1] and 2.67 at 16° from [101], with a root mean square of 3.91. On their own k-mesh, these sums have 0.89 states per eV and atom at the Fermi level.", "The resistivity times λ is 7.65 × 10⁻¹⁶ Ω m² along b, 12.9 at 10° from [10−1] and 19.9 at 23° from [101], with a harmonic mean of 11.6.", "These figures aren't quite converged: between the two densest k-meshes that were used, the lowest, the middle and the highest plasma frequency differ by 0.06, 0.09 and 0.18 eV, and their root mean square by 3%."]}, "run_times": {"this_property": ["r²SCAN single point with band energies, 127 runs (20 atoms, 315 k-points, spin-polarised): from 68 s to 4.0 min (both of those: bands at 249 k-points) on 16 vCPUs, summing to 4.5 h.", "BoltzTraP2, band interpolation and Boltzmann transport, 4 runs (20 atoms, 36 bands): from 8 s (128 irreducible k-points) to 77 s (2,810 irreducible k-points) on 4 vCPUs (AMD EPYC), summing to 1.8 min.", "BoltzTraP2, band interpolation and Boltzmann transport, 2 runs (20 atoms, 36 bands): 2.4 min (7,482 irreducible k-points) and 17 min (16,930 irreducible k-points) on 32 vCPUs.", "Together these used 83 vCPU-hours."]}}